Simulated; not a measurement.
{"material": "amorphous SiO₂/largely crystalline HfO₂ with an oxide layer of Zr, at 10.9×10¹⁴ cations/cm²", "family": "thinner and thicker dipole layers between amorphous silica and largely crystalline hafnia", "design": {"dopant": "Zr", "codopant": null, "share": 50, "cations": 12}, "added_cations_1e14_per_cm2": {"Zr": 10.88}, "method": "Learned potentials made this structure. NEP89 quenched the two films, and PET-MAD relaxed them, and then, with every mass set to 25 u, melted the middle of the stack at 5000 K, held it at 3200 K for 4.5 ps, cooled it to 1400 K in 9 ps and then to 100 K, and relaxed it. r²SCAN at 500 eV (PAW, Γ point, dipole correction) then relaxed it for up to 12 steps, towards 0.12 eV/Å. Atoms tagged 0 stayed where the potentials put them, and those tagged 2 moved as one body. The undoped stacks' and crystalline oxides' values were calculated beforehand in the DFT code, with the same PAW files. A threshold shift is the vacuum step of a blank, which is the same stack with a layer of HfO₂, less this stack's. The blank's layer has as many cations as this one. What HSE06 adds to the blank is taken from a blank with eight. No cell was tested for whether bonds still join the silica to the hafnia.", "check_against_measurements": "At this dose the method failed its check. With La, Al and Y, mean shifts from the blank were 0.37 V off, where predicting no shift gives 0.29, though the three came out in the measured order. From the stack with no layer, which wasn't the check's zero, they were 0.20 V off. The measured values were interpolated or scaled from other doses, and the other elements and quantities are unchecked at this one. No measured shift was compared for Zr.", "limits": "There is no silicon channel, gate metal or fixed charge, and the layer was put at the interface by hand. The potentials have no explicit long-range electrostatics. PET-MAD's energies favour large dipoles more than r²SCAN's do, so it probably exaggerates differences between layers. The slab's free faces can set its gap. The melt's height is fixed by an assumed volume for each oxide, which the added thickness mostly repeats.", "note": "This is one small glass. Its step scatters from glass to glass by 0.6 to 1.2 V, depending on the layer, so only the mean of many is a prediction. A state's shares are as the DFT code divides it among the atoms, and another division would give other shares.", "zero_of_the_shifts": "The blank only adds HfO₂ to HfO₂, which should shift nothing, yet its vacuum step lies 0.41 ± 0.05 V from that of the stack with no layer, for an unknown cause. So the zero of these shifts is unsure by about that much, and those from the blank were mostly more negative than the measured ones. This layer's mean shift is negative from the blank and positive from the stack with no layer, so the calculation doesn't show which way it moves a threshold.", "threshold_shift_of_all_cells_V": {"mean": -0.118, "standard_error": 0.066, "cells": 128, "mean_from_the_stack_with_no_layer": 0.292}, "r2SCAN": {"vacuum_step_hafnia_less_silica_eV": -1.693, "slab_gap_eV": 4.247, "highest_filled_state_shares": {"O": 0.95, "Si": 0.0, "Hf": 0.02, "Zr": 0.03}, "lowest_empty_state_shares": {"O": 0.36, "Si": 0.0, "Hf": 0.29, "Zr": 0.35}, "threshold_shift_V": -0.111, "largest_force_left_eV_per_angstrom": 0.078, "dopants": {"Zr": {"effective_coordination_number": 5.01, "oxygen_bond_angstrom": 2.054, "share_of_its_oxygens_on_Si": 0.3, "share_of_its_oxygens_on_Hf": 0.3}}, "Si_O_Si_bridges": 42, "oxygens_on_one_Si": 12, "O_O_bonds": 0}, "structure_from_the_learned_potentials": {"cell_angstrom": [10.5, 10.5, 31.0], "elements": "O O Si O O O O O O Si Si O Si Si Si O O O Si O O O Si O O O Si Si O O Si O O O Si O Si O O Si O O O O O Si O Si O Si Si O O Si Si Si O O O O O Si O O O O Si Si O O O O Hf Hf O Hf O O Hf O Hf O O Hf Hf O Hf O Hf O O O O O O Hf O O O O O Hf O Hf O O Hf Hf O O Hf O O O O O O O O O Hf O O O O Hf O O Hf Hf Hf O O Hf O Hf Hf O O O O O Hf O Zr O O O O O O Zr Zr O O Zr Zr O Zr O O O Zr O O O Zr O O O Zr O O Zr O O O Zr O Zr", "tags": "100001000111110101000100000111101001000111011101100111001001000100101010111212121111222121222211111122111121212122212122121122121111222222221122111111111111111111111111111111111111", "positions_angstrom": [[5.056, 4.358, 10.395], [2.27, 1.735, 8.628], [4.449, 5.534, 6.431], [8.019, 7.15, 5.438], [8.524, 3.012, 6.662], [10.416, 5.382, 10.663], [5.318, 6.712, 5.69], [0.569, 9.319, 8.878], [6.514, 10.289, 7.928], [2.86, 0.759, 9.79], [2.302, 8.015, 12.222], [5.84, 8.505, 9.964], [1.366, 3.052, 12.365], [1.065, 0.255, 12.236], [6.81, 8.898, 8.746], [0.692, 3.999, 13.478], [5.598, 1.404, 6.065], [8.327, 9.055, 9.365], [6.651, 0.181, 6.33], [6.735, 7.722, 7.636], [9.37, 0.597, 8.082], [4.622, 1.731, 13.225], [8.494, 4.187, 7.775], [1.124, 5.967, 8.554], [9.398, 8.479, 7.129], [2.342, 7.92, 7.407], [1.857, 1.486, 7.04], [9.826, 3.888, 10.41], [4.175, 1.259, 10.59], [1.327, 7.529, 10.994], [7.585, 2.961, 12.439], [7.057, 4.287, 8.475], [5.271, 4.908, 15.506], [2.818, 5.676, 6.336], [5.484, 4.293, 8.82], [4.473, 5.137, 12.841], [4.62, 2.615, 6.563], [8.17, 0.663, 5.893], [8.886, 5.684, 7.359], [5.368, 8.499, 11.522], [1.9, 9.484, 12.76], [6.195, 7.445, 12.442], [1.88, 10.378, 6.808], [2.199, 7.144, 13.595], [2.922, 3.451, 12.042], [1.27, 6.124, 10.174], [4.791, 5.529, 8.026], [1.814, 5.417, 17.875], [5.515, 10.033, 12.03], [1.972, 9.331, 8.042], [1.638, 6.504, 7.087], [6.838, 4.018, 13.514], [1.601, 0.523, 10.75], [3.817, 4.676, 11.412], [9.27, 1.555, 6.758], [6.573, 7.714, 6.016], [2.716, 5.486, 10.57], [0.367, 1.914, 6.481], [4.869, 4.063, 5.831], [6.579, 1.983, 11.613], [4.868, 2.918, 8.165], [9.285, 6.987, 6.476], [3.149, 9.836, 9.034], [3.808, 8.05, 11.622], [9.59, 3.572, 8.803], [6.321, 9.27, 5.543], [5.206, 1.109, 11.867], [9.541, 9.507, 8.385], [8.486, 3.712, 11.32], [3.066, 2.214, 6.243], [0.492, 2.938, 11.007], [0.346, 6.641, 6.085], [4.999, 4.342, 21.514], [8.481, 4.583, 21.331], [10.196, 0.562, 21.866], [3.153, 0.722, 24.025], [6.915, 3.313, 21.141], [8.402, 9.814, 23.546], [4.999, 9.52, 21.411], [6.651, 7.409, 25.559], [10.322, 1.955, 20.245], [8.386, 0.987, 20.082], [10.235, 5.914, 21.711], [6.328, 1.72, 20.065], [10.152, 5.97, 24.036], [3.148, 4.596, 25.51], [8.406, 3.305, 25.132], [3.114, 0.098, 21.762], [4.904, 8.557, 25.13], [1.38, 8.207, 20.08], [1.404, 7.086, 23.744], [4.901, 1.841, 23.739], [4.903, 7.088, 23.741], [3.15, 9.846, 25.493], [10.274, 9.4, 17.306], [8.412, 9.796, 21.374], [10.203, 1.411, 18.201], [9.959, 8.496, 21.719], [4.971, 9.829, 16.528], [1.324, 0.445, 19.904], [10.151, 7.408, 25.559], [3.153, 5.969, 24.036], [6.569, 0.502, 21.846], [1.326, 4.644, 21.316], [6.86, 8.542, 21.194], [4.431, 2.488, 21.135], [6.652, 5.972, 24.033], [3.123, 1.456, 19.964], [10.156, 2.156, 25.552], [2.945, 1.152, 17.899], [8.403, 8.56, 25.131], [4.553, 7.851, 20.566], [8.408, 4.564, 23.553], [1.407, 1.84, 23.734], [1.398, 9.812, 23.546], [10.167, 3.364, 21.751], [6.655, 9.852, 25.502], [1.739, 2.967, 20.253], [4.908, 9.813, 23.547], [10.157, 4.598, 25.51], [1.217, 9.607, 21.419], [3.152, 2.152, 25.559], [6.61, 5.746, 21.919], [0.785, 4.27, 17.25], [4.898, 4.562, 23.553], [4.902, 3.305, 25.134], [9.221, 3.627, 19.512], [6.653, 4.599, 25.504], [5.314, 4.816, 17.701], [6.255, 6.907, 19.975], [10.117, 7.316, 19.98], [3.16, 5.295, 21.858], [8.401, 7.089, 23.742], [10.154, 0.721, 24.026], [6.652, 2.158, 25.555], [1.403, 8.556, 25.13], [6.652, 0.723, 24.027], [3.155, 7.406, 25.562], [10.152, 9.85, 25.501], [8.404, 1.84, 23.739], [5.261, 5.16, 19.765], [2.75, 3.327, 15.299], [1.405, 3.305, 25.132], [1.403, 4.561, 23.551], [4.951, 1.151, 17.259], [4.832, 0.23, 19.77], [3.326, 4.916, 17.89], [6.763, 0.901, 18.183], [9.64, 6.594, 17.78], [2.241, 9.466, 15.934], [9.289, 3.987, 15.792], [7.575, 2.88, 15.515], [4.367, 3.409, 14.274], [8.912, 9.002, 19.499], [0.469, 1.315, 15.535], [8.65, 0.088, 18.076], [9.229, 7.889, 16.237], [8.276, 6.07, 19.925], [2.794, 7.713, 15.397], [9.987, 0.099, 12.439], [7.266, 4.008, 17.329], [7.232, 9.954, 14.194], [1.22, 0.267, 17.071], [8.358, 1.172, 16.059], [1.801, 6.661, 16.785], [6.057, 6.663, 17.978], [9.069, 0.144, 14.235], [1.507, 1.597, 13.063], [8.407, 2.152, 13.602], [5.077, 2.744, 18.645], [9.163, 4.648, 17.811], [7.521, 7.037, 15.127], [7.752, 9.024, 16.912], [6.297, 8.846, 15.497], [4.788, 7.521, 14.887], [5.54, 2.3, 15.713], [1.122, 5.639, 19.397], [6.089, 6.115, 13.962], [9.898, 8.878, 14.713], [0.748, 3.279, 15.35]]}, "structure_after_r2SCAN": {"cell_angstrom": [10.5, 10.5, 31.0], "elements": "O O Si O O O O O O Si Si O Si Si Si O O O Si O O O Si O O O Si Si O O Si O O O Si O Si O O Si O O O O O Si O Si O Si Si O O Si Si Si O O O O O Si O O O O Si Si O O O O Hf Hf O Hf O O Hf O Hf O O Hf Hf O Hf O Hf O O O O O O Hf O O O O O Hf O Hf O O Hf Hf O O Hf O O O O O O O O O Hf O O O O Hf O O Hf Hf Hf O O Hf O Hf Hf O O O O O Hf O Zr O O O O O O Zr Zr O O Zr Zr O Zr O O O Zr O O O Zr O O O Zr O O Zr O O O Zr O Zr", "tags": "100001000111110101000100000111101001000111011101100111001001000100101010111212121111222121222211111122111121212122212122121122121111222222221122111111111111111111111111111111111111", "positions_angstrom": [[5.046, 4.332, 10.379], [2.27, 1.735, 8.628], [4.449, 5.534, 6.431], [8.019, 7.15, 5.438], [8.524, 3.012, 6.662], [10.362, 5.361, 10.658], [5.318, 6.712, 5.69], [0.569, 9.319, 8.878], [6.514, 10.289, 7.928], [2.932, 0.769, 9.755], [2.329, 7.925, 12.167], [5.82, 8.46, 9.916], [1.365, 2.976, 12.264], [1.165, 0.164, 12.206], [6.81, 8.898, 8.746], [0.766, 3.949, 13.391], [5.598, 1.404, 6.065], [8.324, 9.056, 9.364], [6.651, 0.181, 6.33], [6.735, 7.722, 7.636], [9.37, 0.597, 8.082], [4.628, 1.581, 13.115], [8.494, 4.187, 7.775], [1.124, 5.967, 8.554], [9.398, 8.479, 7.129], [2.342, 7.92, 7.407], [1.857, 1.486, 7.04], [9.801, 3.862, 10.396], [4.309, 1.197, 10.472], [1.302, 7.504, 10.961], [7.63, 2.757, 12.351], [7.057, 4.287, 8.475], [5.199, 4.758, 15.353], [2.818, 5.676, 6.336], [5.484, 4.293, 8.82], [4.406, 4.966, 12.796], [4.62, 2.615, 6.563], [8.17, 0.663, 5.893], [8.886, 5.684, 7.359], [5.348, 8.346, 11.458], [2.067, 9.431, 12.71], [6.209, 7.279, 12.321], [1.88, 10.378, 6.808], [2.196, 7.007, 13.493], [2.929, 3.254, 11.888], [1.224, 6.091, 10.172], [4.791, 5.529, 8.026], [1.84, 5.029, 17.661], [5.412, 9.86, 12.027], [1.972, 9.331, 8.042], [1.638, 6.504, 7.087], [6.817, 3.748, 13.43], [1.728, 0.58, 10.779], [3.765, 4.562, 11.358], [9.27, 1.555, 6.758], [6.573, 7.714, 6.016], [2.63, 5.383, 10.587], [0.367, 1.914, 6.481], [4.869, 4.063, 5.831], [6.663, 1.74, 11.538], [4.868, 2.918, 8.165], [9.285, 6.987, 6.476], [3.149, 9.836, 9.034], [3.809, 7.847, 11.518], [9.59, 3.572, 8.803], [6.321, 9.27, 5.543], [5.248, 0.947, 11.788], [9.541, 9.507, 8.385], [8.451, 3.634, 11.268], [3.066, 2.214, 6.243], [0.46, 2.885, 10.938], [0.346, 6.641, 6.085], [5.007, 4.004, 21.24], [8.484, 4.241, 21.06], [10.223, 0.209, 21.583], [3.165, 0.36, 23.74], [6.914, 2.977, 20.915], [8.415, 9.451, 23.261], [4.998, 9.184, 21.128], [6.664, 7.046, 25.274], [10.323, 1.62, 19.992], [8.394, 0.644, 19.836], [10.232, 5.573, 21.444], [6.341, 1.387, 19.836], [10.165, 5.607, 23.751], [3.161, 4.233, 25.224], [8.418, 2.943, 24.847], [3.107, -0.243, 21.488], [4.916, 8.194, 24.845], [1.371, 7.878, 19.76], [1.416, 6.723, 23.458], [4.914, 1.478, 23.454], [4.916, 6.726, 23.456], [3.163, 9.484, 25.208], [10.222, 9.109, 17.097], [8.411, 9.442, 21.09], [10.167, 1.129, 17.964], [9.972, 8.157, 21.424], [4.981, 9.688, 16.087], [1.331, 0.088, 19.569], [10.164, 7.046, 25.274], [3.165, 5.606, 23.751], [6.571, 0.154, 21.578], [1.327, 4.302, 21.058], [6.848, 8.199, 20.973], [4.431, 2.152, 20.906], [6.664, 5.61, 23.748], [3.135, 1.141, 19.723], [10.169, 1.793, 25.267], [2.967, 0.885, 17.674], [8.415, 8.197, 24.846], [4.556, 7.539, 20.248], [8.42, 4.202, 23.268], [1.419, 1.477, 23.449], [1.411, 9.449, 23.26], [10.169, 3.022, 21.499], [6.667, 9.489, 25.217], [1.737, 2.621, 20.011], [4.92, 9.45, 23.262], [10.17, 4.235, 25.225], [1.226, 9.264, 21.115], [3.165, 1.79, 25.274], [6.637, 5.416, 21.64], [0.792, 3.906, 17.045], [4.911, 4.199, 23.268], [4.914, 2.942, 24.849], [9.192, 3.265, 19.281], [6.666, 4.236, 25.219], [5.329, 4.509, 17.483], [6.276, 6.601, 19.708], [10.114, 6.986, 19.693], [3.165, 4.963, 21.584], [8.414, 6.726, 23.457], [10.167, 0.358, 23.741], [6.665, 1.796, 25.27], [1.415, 8.193, 24.845], [6.665, 0.36, 23.742], [3.168, 7.043, 25.277], [10.164, 9.487, 25.216], [8.416, 1.477, 23.454], [5.288, 4.863, 19.523], [2.733, 3.001, 15.214], [1.418, 2.942, 24.847], [1.415, 4.198, 23.266], [4.936, 0.902, 17.033], [4.83, -0.095, 19.504], [3.335, 4.497, 17.737], [6.733, 0.58, 17.958], [9.685, 6.311, 17.509], [2.267, 9.132, 15.904], [9.316, 3.691, 15.611], [7.604, 2.623, 15.338], [4.328, 3.222, 14.183], [8.838, 8.633, 19.232], [0.458, 0.928, 15.376], [8.612, -0.207, 17.816], [9.204, 7.596, 15.992], [8.304, 5.689, 19.6], [2.87, 7.432, 15.305], [10.105, -0.113, 12.294], [7.296, 3.756, 17.116], [7.352, 9.777, 13.874], [1.21, -0.053, 16.973], [8.334, 0.893, 15.869], [1.885, 6.29, 16.613], [6.052, 6.364, 17.734], [9.196, -0.106, 14.081], [1.424, 1.554, 13.068], [8.538, 1.969, 13.454], [5.108, 2.448, 18.459], [9.194, 4.363, 17.626], [7.547, 6.804, 14.882], [7.711, 8.769, 16.62], [6.342, 8.694, 15.128], [4.833, 7.319, 14.68], [5.539, 2.178, 15.598], [1.093, 5.278, 19.154], [6.096, 5.892, 13.806], [9.939, 8.586, 14.503], [0.738, 2.92, 15.133]]}, "run_times": ["melt and quench of 2 cells with the learned potential PET-MAD, 64 runs (180 atoms): 3,702 to 5,894 s each on 4 vCPUs (AMD EPYC, Intel Xeon).", "r²SCAN relaxation, 128 runs (180 atoms): 91 to 1,520 s each on 16 vCPUs (AMD EPYC, Intel Xeon).", "HSE06 single point, 4 runs (180 atoms): 464 to 622 s each on 16 vCPUs (AMD EPYC)."]}